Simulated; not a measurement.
{"formula": "AgIn2AsTe2", "space_group": "I-4m2", "property": "Seebeck coefficient against doping and temperature", "of": {"carriers": "electrons"}, "method": {"name": "Boltzmann equation at a constant relaxation time, on HSE06's bands with spin–orbit coupling, as our own script fitted them to its levels and r²SCAN's", "program": "The DFT code and BoltzTraP2 26.3.1", "known_error": "In our tests on five undoped semimetals at 300 K, it had the wrong sign in two, and missed the measured coefficients by 8 to 79 μV/K, while it gave another, Fe₂VAl, a false gap of about 1 eV. In later tests with the DFT code on ScAs and WSi₂, whose bands overlap by over 1 eV, it had the right signs, and missed their small coefficients by up to 7 μV/K. In our tests on 16 doped crystals with gaps under 1 eV in r²SCAN, it missed 66 measured coefficients by 20 μV/K in the median, and nine in ten by under 70. Our checks add no k-points between the lines that a note describes, so a value can occasionally be off by several times what they show, above all where many bands cross near an edge, as in a supercell."}, "notes": ["The undoped values hang on the gap, and the coefficient above all on the assumption that electrons and holes have the same relaxation time. At 300 K they hold only for a perfect crystal, since a real one's defects can outnumber so few carriers.", "Each mass is that of one parabolic band with as many electrons and the same conductivity or Seebeck coefficient. Those are of the electrons alone, and count the undoped crystal's own among them.", "The values without an axis are for grains of all orientations side by side.", "While one sign of carrier conducts, the coefficient depends on how the relaxation time changes with energy, and not on its length. The second set of values has scattering in proportion to the density of states, which in doped crystals missed measurements by more, nearly always falling short, and sometimes had the wrong sign.", "Doping only moves the Fermi level in the static crystal's bands, which is crude at 10²¹ per cm³. Phonon drag and polarons are left out, and whether the crystal can be so doped or so heated isn't calculated.", "The remaining notes are on the crystal's structure and ground state.", "r²SCAN+rVV10 puts Cu's and Ag's filled d levels too high, so such a compound's gap is typically 0.6 to 1.1 eV too narrow, and can close.", "With spin–orbit coupling a gap in r²SCAN+rVV10 is usually too narrow, so it needn't be nearer the real one than the gap without."], "caution": "Some of these results are doubtful; see the notes after them.", "structure": {"cell": {"a": 4.424, "c": 19.355}, "sites": [["Ag", "2a", 0, 0, 0], ["In", "4e", 0, 0, 0.326], ["As", "2c", 0, 0.5, 0.25], ["Te", "4f", 0, 0.5, 0.585]], "relaxed_in": "r²SCAN+rVV10", "starting_structure": "a calculated one, made by putting other elements into a structure from the Materials Project or the Crystallography Open Database and relaxing it with the learned potential PET-OMat"}, "values": {"net_doping_per_cm3": [1e+18, 1e+19, 1e+20, 1e+21], "seebeck_coefficient_microvolt_per_K": {"300 K": [-131, -45, null, null], "600 K": [-215, -88, null, null], "900 K": [-191, -130, null, null]}, "seebeck_coefficient_with_scattering_by_density_of_states_microvolt_per_K": {"300 K": [-76, -9, null, null], "600 K": [-146, -25, null, null], "900 K": [-158, -49, null, null]}, "seebeck_coefficient_by_axis_microvolt_per_K": {"a": {"300 K": [-130, -44, null, null], "600 K": [-214, -87, null, null], "900 K": [-185, -130, null, null]}, "c": {"300 K": [-134, -46, null, null], "600 K": [-219, -90, null, null], "900 K": [-205, -132, null, null]}}, "conductivity_over_relaxation_time_1e18_per_ohm_m_s": {"300 K": [0.45, 2.9, null, null], "600 K": [0.39, 2.8, null, null], "900 K": [0.58, 2.6, null, null]}, "conductivity_over_relaxation_time_by_axis_1e18_per_ohm_m_s": {"a": {"300 K": [0.47, 3.0, null, null], "600 K": [0.41, 2.8, null, null], "900 K": [0.59, 2.6, null, null]}, "c": {"300 K": [0.42, 2.9, null, null], "600 K": [0.37, 2.7, null, null], "900 K": [0.54, 2.5, null, null]}}, "undoped_seebeck_coefficient_microvolt_per_K": {"300 K": -444, "600 K": -238, "900 K": -162}, "undoped_seebeck_coefficient_with_scattering_by_density_of_states_microvolt_per_K": {"300 K": -583, "600 K": -287, "900 K": -187}, "undoped_seebeck_coefficient_by_axis_microvolt_per_K": {"a": {"300 K": -421, "600 K": -229, "900 K": -151}, "c": {"300 K": null, "600 K": -258, "900 K": -186}}, "undoped_conductivity_over_relaxation_time_1e18_per_ohm_m_s": {"300 K": 0.00089, "600 K": 0.076, "900 K": 0.42}, "undoped_conductivity_over_relaxation_time_by_axis_1e18_per_ohm_m_s": {"a": {"300 K": 0.00095, "600 K": 0.079, "900 K": 0.44}, "c": {"300 K": null, "600 K": 0.07, "900 K": 0.39}}, "undoped_carriers_of_each_sign_per_cm3": {"300 K": 1500000000000000.0, "600 K": 1.6e+17, "900 K": 1.1e+18}, "fermi_level_above_the_conduction_band_bottom_eV": {"300 K": [0.06, 0.24, null, null], "600 K": [0.02, 0.23, null, null], "900 K": [0.0, 0.2, null, null]}, "conductivity_mass_in_electron_masses": {"300 K": [0.062, 0.096, null, null], "600 K": [0.073, 0.1, null, null], "900 K": [0.089, 0.11, null, null]}, "seebeck_mass_in_electron_masses": {"300 K": [0.051, 0.07, null, null], "600 K": [0.057, 0.072, null, null], "900 K": [0.066, 0.079, null, null]}, "highest_power_factor_over_relaxation_time_1e10_W_per_m_K2_s": {"300 K": 0.78, "600 K": 2.3, "900 K": 6.9}, "doping_at_that_power_factor_per_cm3": {"300 K": 9e+17, "600 K": 5e+18, "900 K": 6e+19}, "seebeck_coefficient_at_that_power_factor_microvolt_per_K": {"300 K": -136, "600 K": -122, "900 K": -86}, "with_a_coefficient_of_at_least_100_microvolt_per_K": {"highest_power_factor_over_relaxation_time_1e10_W_per_m_K2_s": {"900 K": 4.7}, "doping_at_that_power_factor_per_cm3": {"900 K": 2e+19}, "seebeck_coefficient_at_that_power_factor_microvolt_per_K": {"900 K": -101}}, "gap_of_these_bands_eV": 0.34}, "ground_state": {"method": "r²SCAN+rVV10", "program": "dft", "energy_above_hull_meV_per_atom": 12, "magnetic_order": "none"}, "notes_on_the_results": {"notes": ["The bands are r²SCAN's, corrected by a fit to HSE06's own levels at 55 k-points. Near the edges the fit misses a point that is left out of it by about 8 meV, on average.", "The bands have a gap of 0.34 eV, against a gap of 0.02 eV in r²SCAN with spin–orbit coupling.", "Within 0.3 eV of their bottom, the conduction bands have minima at Γ (one valley).", "The sums count the calculated bands' states within 1.2 eV of the band edges, with BoltzTraP2's limit on the Fermi function's argument (fd._FD_XMAX) set to 60. For the second set, our script finds the mean squared velocity at each energy in bins of 0.005 meV, on up to eight randomly shifted k-meshes.", "BoltzTraP2 interpolated the bands from 333 k-points that symmetry leaves distinct, and misses further points near the edges by about 3 meV. The crystal's lattice planes lie up to 9.7 Å apart, so each k-point near a band edge was put on a line of 12 across the zone, at right angles to those planes. As a check, the sums were repeated with lines of half as many, and with a Fourier series that is smoother from one line to the next, each time with other random shifts. That changes the given tables of Seebeck coefficients and conductivities by 4% or less, with a coefficient's size taken as at least 86 μV/K and at most 500. Any that it changes by over 5%, or doesn't give, is null, as is an axis's coefficient wherever its conductivity is. So is any mass or power factor that rests on one, or itself changes by over 10%, or whose best doping isn't settled.", "The undoped crystal's own electrons and holes change the coefficient by 10 μV/K or more up to 10¹⁸ per cm³ at 900 K, and the second set's often at heavier doping and lower temperature too. Those values hang on the gap, and on giving electrons and holes the same relaxation time.", "A Seebeck coefficient is also null where the Fermi level would lie over 0.5 eV beyond the gap, which wasn't calculated.", "The highest power factor is sought among the dopings of 10¹⁷ to 10²¹ per cm³ that give the coefficient the carriers' own sign, and leave the Fermi level within 0.5 eV of the gap. At 900 K it is still rising at one of those limits. At 900 K its coefficient is under 100 μV/K in size, so the carriers' own conduction of heat would leave a poor thermoelectric."]}, "run_times": {"this_property": ["r²SCAN single point, 2 runs (6 atoms): 6 s (75 k-points) and 11 s (243 k-points) on 4 vCPUs (Intel Xeon 6975P-C).", "r²SCAN single point with band energies, 4 runs (6 atoms, 147 k-points): from 6 s (bands at 10 k-points) to 11 s (bands at 65 k-points) on 4 vCPUs, summing to 34 s.", "r²SCAN+SOC single point with band energies, 5 runs (6 atoms, 100 k-points): from 21 s (bands at 30 k-points) to 38 s (bands at 99 k-points) on 16 vCPUs, summing to 2.4 min.", "r²SCAN+SOC single point with band energies, 2 runs (6 atoms, 100 k-points): 34 s (bands at 6 k-points) and 39 s (bands at 15 k-points) on 4 vCPUs (AMD EPYC).", "Gaussian-process model of a hybrid's correction to the bands, 4 runs: 1 to 2 s each on 4 vCPUs (AMD EPYC), summing to 7 s.", "HSE06+SOC single point with band energies, 3 runs (6 atoms, 25 k-points, light settings): from 2.3 min (bands at 15 k-points) to 3.1 min (bands at 19 k-points) on 16 vCPUs (AMD EPYC), summing to 7.8 min.", "BoltzTraP2, band interpolation and Boltzmann transport, 3 runs (6 atoms, 8 bands): from 18 s (268 irreducible k-points) to 20 s (333 irreducible k-points) on 4 vCPUs (AMD EPYC), summing to 56 s.", "BoltzTraP2, band interpolation and search for valleys (6 atoms, 8 bands, 141 irreducible k-points): 10 s on 4 vCPUs (AMD EPYC).", "Together these used 2.9 vCPU-hours."]}}